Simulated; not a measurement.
{"formula": "CoVO3", "space_group": "P-1", "property": "relaxed structure and formation energy", "method": {"name": "r²SCAN+U (U = 2.3 eV on Co and 1 eV on V)", "program": "dft", "known_error": "On oxides and halides with a U in our tests, it missed measured formation enthalpies by 0.03 eV per atom and volumes by 1% on average. Its competing phases and elements may have used any of our builds. Put on one zero, their energies agreed within 0.13 meV per atom in nine of ten, but about one magnetic run in fifty ended in another state."}, "notes": ["A learned potential took the relaxation's first steps, and DFT finished it. No distortion of lower symmetry was looked for, except any that an order of spins or orbitals brings, so the crystal may be unstable against one.", "The hull is built from a list of measured and predicted phases of these elements, in the same method. Most of those were relaxed by a learned potential and then loosely by DFT, which in a few left the potential's cell as it was.", "The energies of the metals with a U, and of O₂, F₂ and Cl₂, each have a shift that is fitted to measured formation enthalpies.", "A label such as O1 counts that element's sites, in the structure's order.", "The formation energy is relative to Co's fitted energy, V's fitted energy and O₂'s fitted energy.", "Its gap is called direct or indirect in the zone of the magnetic cell, which is twice as large as the crystal's primitive cell and folds its bands.", "In our tests on oxides, the gap in r²SCAN with a U missed measured ones by 0.5 eV on average, and was about as often too wide as too narrow.", "r²SCAN+U can choose the wrong magnetic order, or give one to a crystal that really has none."], "caution": "Some of these results are doubtful; see the notes after them.", "values": {"formation_energy_eV_per_atom": -2.004, "energy_above_hull_meV_per_atom": 15, "band_gap_eV": 1.35, "gap_is_direct": false, "least_direct_gap_eV": 1.36, "density_g_per_cm3": 5.21, "volume_Å3_per_atom": 10.06, "magnetic_order": "antiferromagnetic", "kind_of_order_is_decided_in_this_method": true, "net_moment_μB_per_formula_unit": 0.0, "dimensions_of_bonding": 3, "is_polar": false, "nearest_neighbours_Å": {"V–O": 1.78, "Co–O": 2.0}, "neighbours": {"Co": "6 O at 2.00 to 2.24 Å [CoO₆ octahedron, uneven bonds, angles 74 to 104°]", "V": "6 O at 1.78 to 2.14 Å [VO₆ octahedron, uneven bonds, angles 80 to 103°]", "O1": "2 V at 1.78 and 2.14 Å and 2 Co at 2.05 and 2.22 Å", "O2": "2 V at 1.87 and 2.00 Å and 2 Co at 2.00 and 2.24 Å", "O3": "2 V at 1.95 and 1.97 Å and 2 Co at 2.04 and 2.09 Å"}, "shortest_distances_of_other_pairs_Å": {"V–V": 2.86, "Co–V": 2.88, "Co–Co": 2.92}, "lowest_mixture_of_other_formulas": [{"formula": "Co3V2O8", "space_group": "Cmce", "share_of_atoms": 0.65, "formation_energy_eV_per_atom": -1.917, "structure_is_from": "the Materials Project"}, {"formula": "CoV2O4", "space_group": "C2/m", "share_of_atoms": 0.35, "formation_energy_eV_per_atom": -2.209, "structure_is_from": "the Materials Project"}], "energy_above_that_mixture_meV_per_atom": 15}, "structure": {"cell": {"a": 4.921, "b": 5.04, "c": 5.415, "alpha": 62.44, "beta": 89.76, "gamma": 61.57}, "sites": [["Co", "2i", 0.1501, 0.2126, 0.4295], ["V", "2i", 0.3553, 0.7841, 0.0524], ["O", "2i", 0.0738, 0.7111, 0.2341], ["O", "2i", 0.2696, 0.6685, 0.7652], ["O", "2i", 0.4648, 0.9857, 0.2386]], "relaxed_in": "r²SCAN+U (U = 2.3 eV on Co and 1 eV on V)", "before_relaxation": {"source": "a calculated one from the Materials Project", "space_group": "P1", "cell": {"a": 4.989, "b": 5.06, "c": 5.433, "alpha": 116.56, "beta": 90.42, "gamma": 118.81}, "sites": [["Co", "1a", 0, 0, 0], ["Co", "1a", 0.2843, 0.577, 0.8819], ["V", "1a", 0.4829, 0.9829, 0.4835], ["V", "1a", 0.7822, 0.5681, 0.3795], ["O", "1a", 0.0795, 0.7717, 0.1895], ["O", "1a", 0.189, 0.7848, 0.6759], ["O", "1a", 0.4041, 0.4951, 0.1803], ["O", "1a", 0.5522, 0.4412, 0.6592], ["O", "1a", 0.6973, 0.1254, 0.1985], ["O", "1a", 0.845, 0.0506, 0.6558]]}}, "notes_on_the_results": {"notes": ["The crystal's relaxation began in space group P1 with 10 atoms in the primitive cell, and ended within 0.03 Å of the higher symmetry of space group P-1.", "Through its 6 O, Co shares a face with 1 V, edges with 3 Co, and corners with 9 V. Through its 6 O, V shares a face with 1 Co, edges with 3 V, and corners with 9 Co.", "Without a learned potential's first steps, DFT ends in a similar structure, which isn't clearly lower.", "No other structure of this formula was found to lie lower.", "Occupations of the d shells' natural orbitals, out of 1 for each spin, with U = 2.3 eV on Co and 1 eV on V: Co, majority 1.00 × 2, 0.99, 0.98 × 2 and minority 0.99, 0.98, 0.14, 0.10, 0.05; V, majority 0.97, 0.36, 0.29, 0.25, 0.24 and minority 0.32, 0.27, 0.18 × 2, 0.12.", "The electrons with a U may settle in several states, and this is the lowest that a search found in this cell."]}, "run_times": {"relaxation_and_ground_state": ["The learned potential PET-OMat, first guess at the structure, which DFT may not use (10 atoms): 9 s on 4 vCPUs (Intel Xeon).", "r²SCAN+U single point, 12 runs: from 10 s (10 atoms, 210 k-points, light settings) to 52 s (20 atoms, 32 k-points, spin-polarised, light settings) on 4 vCPUs, summing to 5.6 min.", "r²SCAN+U single point, 69 runs (spin-polarised): from 13 s (20 atoms, 105 k-points, light settings) to 80 s (20 atoms, 108 k-points, light settings) on 16 vCPUs, summing to 27 min.", "r²SCAN+U search for the lowest filling of the orbitals, 4 runs (spin-polarised, light settings): from 28 s (20 atoms, 18 k-points) to 2.8 min (10 atoms, 3×3×3 k-mesh) on 4 vCPUs, summing to 6.5 min.", "r²SCAN+U relaxation, 8 runs (spin-polarised): from 24 s (10 atoms, 80 k-points, 10 steps) to 63 s (20 atoms, 60 k-points, 11 steps) on 16 vCPUs (AMD EPYC), summing to 5.8 min.", "r²SCAN+U single point with band energies, 3 runs (20 atoms, 224 k-points, spin-polarised): from 25 s (bands at 30 k-points) to 47 s (bands at 178 k-points) on 16 vCPUs (AMD EPYC), summing to 1.7 min.", "Together these used 9.9 vCPU-hours."]}}